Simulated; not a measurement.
{"formula": "Cs4Rb3NaH8", "space_group": "R-3m", "property": "spin–orbit splittings at the band edges", "method": {"name": "r²SCAN with spin–orbit coupling", "program": "dft", "known_error": "In our tests on 11 semiconductors with no atom heavier than tellurium, r²SCAN's split-off energies were typically 5% under the measured ones (in Carrier and Wei, arXiv:cond-mat/0403409), while its gaps are usually too narrow, and its spin splittings have had only one test against measurement (Sakano et al., arXiv:1205.3005)."}, "notes": ["The bands, and so the gap, were made self-consistent with spin–orbit coupling, with no atom moved.", "The crystal has an inversion, which with time reversal keeps every level twofold, so no band's spins are split.", "The remaining notes are on the crystal's structure and ground state.", "The gap in r²SCAN+rVV10 is typically 20 to 30% too narrow, by our tests."], "structure": {"cell": {"a": 8.422, "c": 21.054}, "sites": [["Cs", "3a", 0, 0, 0], ["Cs", "9e", 0.5, 0, 0], ["Rb", "9d", 0.5, 0, 0.5], ["Na", "3b", 0, 0, 0.5], ["H", "6c", 0, 0, 0.2443], ["H", "18h", 0.158, 0.842, 0.574]], "relaxed_in": "r²SCAN+rVV10", "starting_structure": "a calculated one from the Alexandria database"}, "values": {"r²SCAN_gap_without_the_coupling_eV": 2.35, "r²SCAN_gap_with_the_coupling_eV": 2.35, "valence_top_at": "Γ", "conduction_bottom_at": "Γ", "valence_spin_splitting_meV": 0, "valence_spin_splitting_coefficient_α_eV_Å": 0, "conduction_spin_splitting_meV": 0, "conduction_spin_splitting_coefficient_α_eV_Å": 0}, "ground_state": {"method": "r²SCAN+rVV10", "program": "dft", "energy_above_hull_meV_per_atom": 42, "magnetic_order": "none"}, "notes_on_the_results": {"notes": ["Without the coupling, neither edge is a threefold level that lies clear of the other bands, so no split-off energy is given."]}, "run_times": {"this_property": ["r²SCAN single point, 2 runs (16 atoms): 12 s (3×3×3 k-mesh) and 19 s (98 k-points) on 4 vCPUs (Intel Xeon).", "r²SCAN single point with band energies (16 atoms, 3×3×3 k-mesh, bands at 35 k-points): 9 s on 16 vCPUs (Intel Xeon).", "r²SCAN single point with band energies (16 atoms, 3×3×3 k-mesh, bands at 3 k-points): 13 s on 4 vCPUs (Intel Xeon).", "r²SCAN+SOC single point with band energies (16 atoms, 3×3×3 k-mesh, with a search for the band edges over many further k-points): 10 s on 16 vCPUs (Intel Xeon).", "Together these used 8.0 vCPU-minutes."]}}